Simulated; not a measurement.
{"formula": "RbGeI2Br", "space_group": "Cm", "property": "relaxed structure and formation energy", "method": {"name": "r²SCAN+rVV10", "program": "dft"}, "notes": ["A learned potential took the relaxation's first steps, and DFT finished it. No distortion of lower symmetry was looked for, except any that an order of spins or orbitals brings, so the crystal may be unstable against one.", "The values with spin–orbit coupling rest on a further run, with no atom moved. All the others leave it out.", "The hull is built from a list of measured and predicted phases of these elements, in the same method. Most of those were relaxed by a learned potential and then loosely by DFT, which in a few left the potential's cell as it was.", "Our list of phases has no other structure of this formula, so none was compared."], "caution": "Some of these results are doubtful; see the notes after them.", "structure": {"cell": {"a": 8.396, "b": 8.285, "c": 5.557, "beta": 91.72}, "sites": [["Rb", "2a", 0, 0, 0], ["Ge", "2a", 0.514, 0, 0.4628], ["I", "4b", 0.2396, 0.2512, 0.5065], ["Br", "2a", 0.4918, 0, 0.0143]], "relaxed_in": "r²SCAN+rVV10", "before_relaxation": {"source": "a calculated one, made by putting other elements into a structure from the Materials Project or the Crystallography Open Database and relaxing it with the learned potential PET-OMat", "space_group": "Cm", "cell": {"a": 8.74, "b": 8.549, "c": 5.741, "beta": 93.3}, "sites": [["Rb", "2a", 0, 0, 0], ["Ge", "2a", 0.4685, 0, 0.4804], ["I", "4b", 0.1828, 0.2553, 0.5237], ["Br", "2a", 0.4294, 0, 0.0405]]}}, "values": {"formation_energy_eV_per_atom": -0.96, "energy_above_hull_meV_per_atom": 31, "cohesive_energy_eV_per_atom": 2.82, "band_gap_eV": 0.69, "gap_is_direct": true, "least_direct_gap_eV": 0.69, "density_g_per_cm3": 4.23, "volume_Å3_per_atom": 38.64, "magnetic_order": "none", "formation_energy_with_spin_orbit_eV_per_atom": -0.95, "band_gap_with_spin_orbit_eV": 0.6, "least_direct_gap_with_spin_orbit_eV": 0.6, "dimensions_of_bonding": 3, "is_polar": true, "nearest_neighbours_Å": {"Ge–Br": 2.49, "Ge–I": 2.8, "Rb–I": 3.99}, "neighbours": {"Rb": "8 I at 3.99 to 4.16 Å and 4 Br (1 at 4.13, 2 at 4.14 and 1 at 4.27 Å) [RbI₈Br₄ cuboctahedron]", "Ge": "2 Br at 2.49 and 3.08 Å and 4 I (2 at 2.80 and 2 at 3.12 Å)", "I": "2 Ge at 2.80 and 3.12 Å (169° apart) and 4 Rb at 3.99 to 4.16 Å", "Br": "2 Ge at 2.49 and 3.08 Å (172° apart) and 4 Rb (1 at 4.13, 2 at 4.14 and 1 at 4.27 Å)"}, "lowest_mixture_of_other_formulas": [{"formula": "RbGeI3", "space_group": "P2_12_12_1", "share_of_atoms": 0.571, "formation_energy_eV_per_atom": -0.89, "structure_is_from": "the Materials Project"}, {"formula": "Rb3Ge2Br7", "space_group": "P2_1/c", "share_of_atoms": 0.343, "formation_energy_eV_per_atom": -1.329, "structure_is_from": "the Materials Project"}, {"formula": "GeI2", "space_group": "R-3m", "share_of_atoms": 0.086, "formation_energy_eV_per_atom": -0.307, "structure_is_from": "the Materials Project"}], "energy_above_that_mixture_meV_per_atom": 31}, "notes_on_the_results": {"notes": ["With a gap as narrow as this crystal's, r²SCAN+rVV10 can put the wrong valley lowest, as it does in Ge.", "The crystal's relaxation moved far from the starting structure.", "Through its 4 I and 2 Br, Ge shares corners with 6 Ge (Ge–Br/I–Ge 169 to 172°). That count leaves out Rb.", "The formation energy is relative to bcc Rb, diamond Ge, solid I₂ and solid Br₂.", "No moments survive from a start with parallel spins.", "The band gap is direct, at the zone-boundary point k = (1, 0, −0.5). Here k is in the reciprocal axes of the conventional cell.", "At its size, the gap in r²SCAN+rVV10 is typically 20 to 40% too narrow, by our tests, and can be under half the real one."], "on_the_method": {"known_error": "On compounds with a large volume per atom in our tests, it missed measured formation enthalpies by 0.06 eV per atom and volumes by 1.7% on average. Its competing phases and elements may have used any of our builds. Put on one zero, their energies agreed within 0.13 meV per atom in nine of ten, but about one magnetic run in fifty ended in another state."}}, "run_times": {"relaxation_and_ground_state": ["The learned potential PET-MAD, first guess at the structure, which DFT may not use (5 atoms): 8 s on 4 vCPUs (Intel Xeon).", "r²SCAN+rVV10 single point, 2 runs (5 atoms): 11 s (32 k-points) and 12 s (48 k-points, spin-polarised) on 4 vCPUs.", "r²SCAN+rVV10 relaxation (5 atoms, 48 k-points, 10 steps): 30 s on 4 vCPUs (Intel Xeon).", "r²SCAN+rVV10 relaxation (5 atoms, 200 k-points, 8 steps): 19 s on 16 vCPUs (Intel Xeon).", "r²SCAN+rVV10 single point with band energies, 2 runs (5 atoms, 48 k-points): 9 s (bands at 5 k-points) and 16 s (bands at 107 k-points) on 4 vCPUs (Intel Xeon).", "r²SCAN+rVV10+SOC single point with band energies (5 atoms, 32 k-points, bands at 10 k-points): 18 s on 4 vCPUs (Intel Xeon).", "Together these used 12 vCPU-minutes."]}}